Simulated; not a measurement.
{"formula": "HfCo2", "space_group": "Fd-3m", "property": "surface energy and work function", "of": {"face": "(1 1 0)", "terminations": ["half a plane of Co, with HfCo at 1.22 Å beneath it as cut", "half a plane of Co, with HfCo at 1.22 Å beneath it as cut"]}, "method": {"name": "r²SCAN on a slab", "program": "dft", "known_error": "In our r²SCAN tests on four faces of Fe and Ni, work functions were 0.25 to 1.0 eV too low, and Fe's mean surface energy matched measurement; other magnets' are untested."}, "notes": ["The slab was started in the crystal's magnetic order, and no other was tried at the face.", "The surface stress is rough: in our test on one face of a metal, it went from 0.8 to 1.9 N/m with the mesh and the thickness.", "The moments are sizes, for each element's outermost atoms, however deep those lie. Each is within a sphere whose radius is about 0.4 of its atom's shortest bond, so a change in that bond at the face changes the value by that alone.", "The cut leaves half of one plane on each side, and a face that ends in a whole plane can have very different values.", "The cut breaks 41.7 Hf–Co (2.86 Å), 17.9 Co–Co (2.44 Å) and 6.0 Hf–Hf (2.98 Å) bonds per nm², for the two new faces together.", "The slab's two sides end in the same planes, but their atoms may lie differently, so its energy and stress are their means, and any pair of numbers has one for each.", "The slab is bare and stoichiometric. A learned potential (PET-OMat) chose its cut and starting positions, from which r²SCAN relaxed it, with its middle held. A reconstruction may have been missed, and no other thickness was tried.", "The values leave out spin–orbit coupling.", "The remaining notes are on the crystal's structure and ground state.", "r²SCAN puts the magnetic metals Cr, Fe and Co too low in energy beside many of their compounds, so one that has been made can seem unstable, most of all where that element is among its competing phases.", "r²SCAN can give a metal moments that are too large, or that the real one lacks, and can choose the wrong order."], "caution": "The crystal's structure or ground state is in some doubt; see the notes after the results.", "values": {"mean_surface_energy_J_per_m2": 2.63, "work_function_eV": [4.11, 4.19], "mean_tensile_surface_stress_averaged_over_directions_N_per_m": 1.2, "outer_atoms_move_out_from_slab_middle_A": [{"Co": -0.21}, {"Co": -0.13}], "moment_within_spheres_of_topmost_atoms_μB": [{"Co": 1.63}, {"Co": 1.73}], "their_moment_within_spheres_in_the_crystal_μB": [{"Co": 1.34}, {"Co": 1.34}]}, "structure": {"origin_choice": 2, "cell": {"a": 6.89}, "sites": [["Hf", "8a", 0.125, 0.125, 0.125], ["Co", "16d", 0.5, 0.5, 0.5]], "relaxed_in": "r²SCAN", "starting_structure": "a measured one from the Crystallography Open Database", "slab": {"atoms": 60, "thickness_A": 12.2, "surface_cell": {"a": 4.87, "b": 13.78, "gamma": 90.0}}}, "ground_state": {"method": "r²SCAN", "program": "dft", "energy_above_hull_meV_per_atom": 22, "magnetic_order": "ferromagnetic"}, "notes_on_the_results": {"notes": ["Another cut of this face gives 2.63 J/m², as the mean of its two sides.", "Another cut of this face gives 2.63 J/m².", "The remaining notes are on the crystal's structure and ground state.", "Learned potentials relaxed some other structures of this formula and put them higher, and DFT didn't calculate them, so one may still be lower."]}, "run_times": {"this_property": ["The learned potential PET-OMat, first guess at the structure, which DFT may not use (6 atoms): 12 s on 4 vCPUs (AMD EPYC).", "The learned potential PET-OMat, screening and relaxations of candidate slabs, 4 runs (at most 96 atoms): from 35 s (1 face) to 2.2 min (7 faces) on 16 vCPUs, summing to 4.1 min.", "r²SCAN relaxation in a fixed cell, 7 runs (spin-polarised, cell with vacuum): from 67 s (18 atoms, 64 k-points, 5 steps) to 22 min (60 atoms, 24 k-points, 9 steps) on 16 vCPUs (AMD EPYC), summing to 61 min.", "r²SCAN single point, 9 runs (spin-polarised): from 76 s (12 atoms, 1,216 k-points) to 7.0 min (36 atoms, 84 k-points, cell with vacuum) on 16 vCPUs (AMD EPYC), summing to 32 min.", "r²SCAN single point, 3 runs (6 atoms, spin-polarised): from 2.0 min (2,448 k-points) to 5.8 min (2,592 k-points) on 4 vCPUs (AMD EPYC), summing to 10 min.", "r²SCAN single point (60 atoms, 48 k-points, spin-polarised, cell with vacuum): 8.1 min on 32 vCPUs (AMD EPYC).", "Together these used 31 vCPU-hours.", "These runs were for 7 cuts of its faces together."]}}